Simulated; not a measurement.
{"series": "HfO2 with n Sc on cation sites and n Ta on cation sites, in a cell of 32 formula units, stress-free", "what_changes": "the number n", "about": "These values are gathered from the members' own records, and the series may have further members that aren't given here. A pair of members is compared in the methods that have both. The methods disagree on it if two put it in opposite orders, each by more than any stated margin, and it's otherwise too close to tell if one is within that margin. Signs are counted likewise. A percentage is null where the mean size is within the margin. Agreement between methods doesn't show that they're right.", "quantities": [{"quantity": "the monoclinic (P2₁/c) phase's energy over the polar phase's, in meV per formula unit", "methods_and_checks": ["DFT, from structures that the learned potential PET-MAD proposed. Each semilocal functional has its own relaxations, and any other method is a single point on those of r²SCAN+rVV10. The nearest checks against measurements follow, for r²SCAN+rVV10. The tetragonal phase's energy over the monoclinic's at 0 K, against the heats of that change in hot HfO2 and ZrO2: 28% too high on 2 values (mark 30%); the change is 98% off. This missed our marks. Whether the dopants with which one lab found a high remanent polarisation (Y, La, Sr, Ba, Nd, Sm and Er) favour polar over monoclinic HfO2, at 6.25%, more than those with a low one (Al, Ga, In, Mg, Co and Ni): 42 of 42 pairs go the right way. This met our marks. The order within either group wasn't tested. Which way HfO2's phases move with more Y, Sr, Ba, Mg or Ce, against experiment: 5 of 6 go the right way. This met our marks. The wrong one is Mg's."], "members": [{"member": "n = 0 (Hf32O64)", "r²SCAN+rVV10": -44.2, "r²SCAN": -61.7, "PBEsol": -60.8, "LDA": -49.6, "HSE06": -69.3, "RPA@r²SCAN": -45.1}, {"member": "n = 1 (Hf30ScTaO64)", "r²SCAN+rVV10": -45.0, "r²SCAN": -62.2, "PBEsol": -61.5, "LDA": -50.5, "HSE06": -69.8}, {"member": "n = 2 (Hf28Sc2Ta2O64)", "r²SCAN+rVV10": -44.8, "r²SCAN": -61.9, "PBEsol": -61.4, "LDA": -50.5, "HSE06": -69.7}, {"member": "n = 4 (Hf24Sc4Ta4O64)", "r²SCAN+rVV10": -44.6, "r²SCAN": -61.1, "PBEsol": -61.2, "LDA": -50.7, "HSE06": -69.0}], "agreement": {"margin": 2.0, "all methods": {"on_each_member's_sign": {"agree": 4, "disagree": 0}, "on_each_pair's_order": {"agree": 0, "disagree": 0, "too_close_to_tell": 6}}, "r²SCAN against r²SCAN+rVV10": {"on_each_member's_sign": {"agree": 4, "disagree": 0}, "on_each_pair's_order": {"agree": 0, "disagree": 0, "too_close_to_tell": 6}, "mean_difference": -17.1, "mean_absolute_difference_as_percent_of_the_mean_size": 38.2, "mean_absolute_difference_in_changes_between_members_as_percent_of_their_mean_size": null}, "PBEsol against r²SCAN+rVV10": {"on_each_member's_sign": {"agree": 4, "disagree": 0}, "on_each_pair's_order": {"agree": 0, "disagree": 0, "too_close_to_tell": 6}, "mean_difference": -16.6, "mean_absolute_difference_as_percent_of_the_mean_size": 37.1, "mean_absolute_difference_in_changes_between_members_as_percent_of_their_mean_size": null}, "LDA against r²SCAN+rVV10": {"on_each_member's_sign": {"agree": 4, "disagree": 0}, "on_each_pair's_order": {"agree": 0, "disagree": 0, "too_close_to_tell": 6}, "mean_difference": -5.68, "mean_absolute_difference_as_percent_of_the_mean_size": 12.7, "mean_absolute_difference_in_changes_between_members_as_percent_of_their_mean_size": null}, "HSE06 against r²SCAN+rVV10": {"on_each_member's_sign": {"agree": 4, "disagree": 0}, "on_each_pair's_order": {"agree": 0, "disagree": 0, "too_close_to_tell": 6}, "mean_difference": -24.8, "mean_absolute_difference_as_percent_of_the_mean_size": 55.5, "mean_absolute_difference_in_changes_between_members_as_percent_of_their_mean_size": null}}}, {"quantity": "the tetragonal (P4₂/nmc) phase's energy over the polar phase's, in meV per formula unit", "methods_and_checks": ["DFT, from structures that the learned potential PET-MAD proposed. Each semilocal functional has its own relaxations, and any other method is a single point on those of r²SCAN+rVV10. The nearest checks against measurements follow, for r²SCAN+rVV10. The tetragonal phase's energy over the monoclinic's at 0 K, against the heats of that change in hot HfO2 and ZrO2: 28% too high on 2 values (mark 30%); the change is 98% off. This missed our marks. Whether the dopants with which one lab found a high remanent polarisation (Y, La, Sr, Ba, Nd, Sm and Er) favour polar over monoclinic HfO2, at 6.25%, more than those with a low one (Al, Ga, In, Mg, Co and Ni): 42 of 42 pairs go the right way. This met our marks. The order within either group wasn't tested. Which way HfO2's phases move with more Y, Sr, Ba, Mg or Ce, against experiment: 5 of 6 go the right way. This met our marks. The wrong one is Mg's."], "members": [{"member": "n = 0 (Hf32O64)", "r²SCAN+rVV10": 81.3, "r²SCAN": 82.7, "PBEsol": 75.3, "LDA": 68.3, "HSE06": 77.2, "RPA@r²SCAN": 74.4}, {"member": "n = 1 (Hf30ScTaO64)", "note": "Its own record lists a doubt. Of the Hf and Zr that could have eight bonds in the tetragonal cell, fewer keep them in r²SCAN (40%) than in r²SCAN+rVV10 (97%). So that cell has distorted there, and part of the difference between the functionals is one of structure.", "r²SCAN+rVV10": 78.4, "PBEsol": 72.9, "LDA": 67.4, "HSE06": 73.8}, {"member": "n = 2 (Hf28Sc2Ta2O64)", "note": "Its own record lists a doubt. Of the Hf and Zr that could have eight bonds in the tetragonal cell, fewer keep them in r²SCAN (64%) than in r²SCAN+rVV10 (100%). So that cell has distorted there, and part of the difference between the functionals is one of structure.", "r²SCAN+rVV10": 76.5, "PBEsol": 71.0, "LDA": 67.6}, {"member": "n = 4 (Hf24Sc4Ta4O64)", "note": "Its own record lists a doubt. The cell that is listed as tetragonal is so only on average. It has distorted with the cell's own period, and only 54% of the Hf and Zr that could have eight bonds keep them. An undistorted tetragonal phase would lie higher.", "r²SCAN+rVV10": 67.4, "r²SCAN": 62.7, "PBEsol": 60.7, "LDA": 62.6, "HSE06": 57.6}]}, {"quantity": "the polar phase's gap, in eV", "methods_and_checks": ["DFT, from structures that the learned potential PET-MAD proposed. Each semilocal functional has its own relaxations, and any other method is a single point on those of r²SCAN+rVV10. The gap counts a defect's level. The nearest checks against measurements follow. The HSE06 gap, against a film of Hf0.5Zr0.5O2: 6% too high on 1 value (mark 10%). This met our marks."], "members": [{"member": "n = 0 (Hf32O64)", "r²SCAN+rVV10": 4.98, "r²SCAN": 4.98, "PBEsol": 4.38, "LDA": 4.37, "HSE06": 6.14, "G₀W₀@r²SCAN": 6.47}, {"member": "n = 1 (Hf30ScTaO64)", "r²SCAN+rVV10": 4.21, "r²SCAN": 4.22, "PBEsol": 3.72, "LDA": 3.71, "HSE06": 5.36}, {"member": "n = 2 (Hf28Sc2Ta2O64)", "r²SCAN+rVV10": 4.25, "r²SCAN": 4.26, "PBEsol": 3.75, "LDA": 3.73, "HSE06": 5.4}, {"member": "n = 4 (Hf24Sc4Ta4O64)", "r²SCAN+rVV10": 4.1, "r²SCAN": 4.11, "PBEsol": 3.61, "LDA": 3.59, "HSE06": 5.23}], "agreement": {"margin": 0.03, "all methods": {"on_each_member's_sign": {"agree": 4, "disagree": 0}, "on_each_pair's_order": {"agree": 5, "disagree": 0, "too_close_to_tell": 1}}, "r²SCAN against r²SCAN+rVV10": {"on_each_member's_sign": {"agree": 4, "disagree": 0}, "on_each_pair's_order": {"agree": 6, "disagree": 0}, "mean_difference": 0.0075, "mean_absolute_difference_as_percent_of_the_mean_size": 0.2, "mean_absolute_difference_in_changes_between_members_as_percent_of_their_mean_size": 1.1}, "PBEsol against r²SCAN+rVV10": {"on_each_member's_sign": {"agree": 4, "disagree": 0}, "on_each_pair's_order": {"agree": 5, "disagree": 0, "too_close_to_tell": 1}, "mean_difference": -0.52, "mean_absolute_difference_as_percent_of_the_mean_size": 11.9, "mean_absolute_difference_in_changes_between_members_as_percent_of_their_mean_size": 12.7}, "LDA against r²SCAN+rVV10": {"on_each_member's_sign": {"agree": 4, "disagree": 0}, "on_each_pair's_order": {"agree": 5, "disagree": 0, "too_close_to_tell": 1}, "mean_difference": -0.535, "mean_absolute_difference_as_percent_of_the_mean_size": 12.2, "mean_absolute_difference_in_changes_between_members_as_percent_of_their_mean_size": 12.7}, "HSE06 against r²SCAN+rVV10": {"on_each_member's_sign": {"agree": 4, "disagree": 0}, "on_each_pair's_order": {"agree": 6, "disagree": 0}, "mean_difference": 1.15, "mean_absolute_difference_as_percent_of_the_mean_size": 26.2, "mean_absolute_difference_in_changes_between_members_as_percent_of_their_mean_size": 3.4}}}, {"quantity": "the barrier to uniform reversal by the tetragonal structure, in meV per formula unit", "methods_and_checks": ["DFT, from structures that the learned potential PET-MAD proposed. Each semilocal functional has its own relaxations, and any other method is a single point on those of r²SCAN+rVV10. A barrier is its top over the starting state, so it leaves out the larger climb from any lower structure on the way. Barriers have no measured values. The nearest checks against measurements follow, for r²SCAN+rVV10. The steepest slope of a uniform reversal's energy against its polarisation, on the route where it's least, against the coercive fields along c of (111) HfO2 films with Ce, Y or Zr: 7.7 times as large on 5 values (mark 50%). This missed our marks. Films switch by nuclei and moving walls."], "members": [{"member": "n = 0 (Hf32O64)", "r²SCAN+rVV10": 85.6, "r²SCAN": 84.6, "PBEsol": 79.8, "LDA": 78.9, "HSE06": 80.2, "RPA@r²SCAN": 83.9}, {"member": "n = 1 (Hf30ScTaO64)", "r²SCAN+rVV10": 84.4, "r²SCAN": 90.9, "PBEsol": 78.8, "LDA": 77.7, "HSE06": 78.1}, {"member": "n = 2 (Hf28Sc2Ta2O64)", "r²SCAN+rVV10": 83.5, "r²SCAN": 83.7, "PBEsol": 78.2, "LDA": 79.2, "HSE06": 77.0}, {"member": "n = 4 (Hf24Sc4Ta4O64)", "r²SCAN+rVV10": 83.6, "r²SCAN": 79.3, "PBEsol": 78.3, "LDA": 81.7, "HSE06": 75.4}], "agreement": {"margin": 2.0, "all methods": {"on_each_member's_sign": {"agree": 4, "disagree": 0}, "on_each_pair's_order": {"agree": 0, "disagree": 4, "too_close_to_tell": 2}}, "r²SCAN against r²SCAN+rVV10": {"on_each_member's_sign": {"agree": 4, "disagree": 0}, "on_each_pair's_order": {"agree": 0, "disagree": 0, "too_close_to_tell": 6}, "mean_difference": 0.35, "mean_absolute_difference_as_percent_of_the_mean_size": 3.6, "mean_absolute_difference_in_changes_between_members_as_percent_of_their_mean_size": null}, "PBEsol against r²SCAN+rVV10": {"on_each_member's_sign": {"agree": 4, "disagree": 0}, "on_each_pair's_order": {"agree": 0, "disagree": 0, "too_close_to_tell": 6}, "mean_difference": -5.5, "mean_absolute_difference_as_percent_of_the_mean_size": 6.5, "mean_absolute_difference_in_changes_between_members_as_percent_of_their_mean_size": null}, "LDA against r²SCAN+rVV10": {"on_each_member's_sign": {"agree": 4, "disagree": 0}, "on_each_pair's_order": {"agree": 0, "disagree": 0, "too_close_to_tell": 6}, "mean_difference": -4.9, "mean_absolute_difference_as_percent_of_the_mean_size": 5.8, "mean_absolute_difference_in_changes_between_members_as_percent_of_their_mean_size": null}, "HSE06 against r²SCAN+rVV10": {"on_each_member's_sign": {"agree": 4, "disagree": 0}, "on_each_pair's_order": {"agree": 1, "disagree": 0, "too_close_to_tell": 5}, "mean_difference": -6.6, "mean_absolute_difference_as_percent_of_the_mean_size": 7.8, "mean_absolute_difference_in_changes_between_members_as_percent_of_their_mean_size": null}}}, {"quantity": "the barrier to uniform reversal across the cation planes, in meV per formula unit", "methods_and_checks": ["DFT, from structures that the learned potential PET-MAD proposed. Each semilocal functional has its own relaxations, and any other method is a single point on those of r²SCAN+rVV10. A barrier is its top over the starting state, so it leaves out the larger climb from any lower structure on the way. Barriers have no measured values. The nearest checks against measurements follow, for r²SCAN+rVV10. The steepest slope of a uniform reversal's energy against its polarisation, on the route where it's least, against the coercive fields along c of (111) HfO2 films with Ce, Y or Zr: 7.7 times as large on 5 values (mark 50%). This missed our marks. Films switch by nuclei and moving walls."], "members": [{"member": "n = 0 (Hf32O64)", "r²SCAN+rVV10": 167.7, "r²SCAN": 182.0, "PBEsol": 170.5, "LDA": 166.2, "HSE06": 200.1, "RPA@r²SCAN": 180.2}, {"member": "n = 1 (Hf30ScTaO64)", "r²SCAN+rVV10": 166.3, "r²SCAN": 179.9, "PBEsol": 168.4, "LDA": 164.5, "HSE06": 197.9}, {"member": "n = 2 (Hf28Sc2Ta2O64)", "r²SCAN+rVV10": 161.0, "r²SCAN": 173.8, "PBEsol": 162.5, "LDA": 159.3, "HSE06": 190.9}, {"member": "n = 4 (Hf24Sc4Ta4O64)", "r²SCAN+rVV10": 156.4, "r²SCAN": 167.9, "PBEsol": 156.0, "LDA": 153.9, "HSE06": 183.7}], "agreement": {"margin": 2.0, "all methods": {"on_each_member's_sign": {"agree": 4, "disagree": 0}, "on_each_pair's_order": {"agree": 5, "disagree": 0, "too_close_to_tell": 1}}, "r²SCAN against r²SCAN+rVV10": {"on_each_member's_sign": {"agree": 4, "disagree": 0}, "on_each_pair's_order": {"agree": 5, "disagree": 0, "too_close_to_tell": 1}, "mean_difference": 13.1, "mean_absolute_difference_as_percent_of_the_mean_size": 8.0, "mean_absolute_difference_in_changes_between_members_as_percent_of_their_mean_size": 23.5}, "PBEsol against r²SCAN+rVV10": {"on_each_member's_sign": {"agree": 4, "disagree": 0}, "on_each_pair's_order": {"agree": 5, "disagree": 0, "too_close_to_tell": 1}, "mean_difference": 1.5, "mean_absolute_difference_as_percent_of_the_mean_size": 1.0, "mean_absolute_difference_in_changes_between_members_as_percent_of_their_mean_size": 26.0}, "LDA against r²SCAN+rVV10": {"on_each_member's_sign": {"agree": 4, "disagree": 0}, "on_each_pair's_order": {"agree": 5, "disagree": 0, "too_close_to_tell": 1}, "mean_difference": -1.88, "mean_absolute_difference_as_percent_of_the_mean_size": 1.2, "mean_absolute_difference_in_changes_between_members_as_percent_of_their_mean_size": 7.9}, "HSE06 against r²SCAN+rVV10": {"on_each_member's_sign": {"agree": 4, "disagree": 0}, "on_each_pair's_order": {"agree": 5, "disagree": 0, "too_close_to_tell": 1}, "mean_difference": 30.3, "mean_absolute_difference_as_percent_of_the_mean_size": 18.6, "mean_absolute_difference_in_changes_between_members_as_percent_of_their_mean_size": 43.4}}}, {"quantity": "the barrier on the lowest free path found, in meV per formula unit", "methods_and_checks": ["DFT, from structures that the learned potential PET-MAD proposed. Each semilocal functional has its own relaxations, and any other method is a single point on those of r²SCAN+rVV10. A barrier is its top over the starting state, so it leaves out the larger climb from any lower structure on the way. On a free path the rows of atoms needn't reverse in step, so its barrier depends on the cell's size. The main method is r²SCAN+rVV10. The other methods have only the saddle that is highest in the main one. Barriers have no measured values. The nearest checks against measurements follow, for r²SCAN+rVV10. The steepest slope of a uniform reversal's energy against its polarisation, on the route where it's least, against the coercive fields along c of (111) HfO2 films with Ce, Y or Zr: 7.7 times as large on 5 values (mark 50%). This missed our marks. Films switch by nuclei and moving walls."], "members": [{"member": "n = 0 (Hf32O64)", "r²SCAN+rVV10": 60.9, "r²SCAN": 65.4, "PBEsol": 60.0, "LDA": 59.7}, {"member": "n = 1 (Hf30ScTaO64)", "r²SCAN+rVV10": 58.7, "r²SCAN": 62.9, "PBEsol": 57.7, "LDA": 57.5}, {"member": "n = 2 (Hf28Sc2Ta2O64)", "note": "Its own record lists a doubt. In r²SCAN no saddle was found near the free path's top, so it has no value there.", "r²SCAN+rVV10": 56.5, "PBEsol": 55.6, "LDA": 55.1}, {"member": "n = 4 (Hf24Sc4Ta4O64)", "r²SCAN+rVV10": 54.3, "PBEsol": 53.4, "LDA": 53.6}]}, {"quantity": "the polarisation that reverses by the tetragonal structure, in μC/cm²", "methods_and_checks": ["DFT, from structures that the learned potential PET-MAD proposed. Each semilocal functional has its own relaxations, and any other method is a single point on those of r²SCAN+rVV10. The nearest checks against measurements follow, for r²SCAN+rVV10. The polarisation by the tetragonal route, against spontaneous ones inferred from Y-doped HfO2 films: 12% off on 3 values (mark 20%). This met our marks. That polarisation, against √3 times the remanent one of (111) HfO2 films with Ce, Y or Zr: 2.1 times as large on 5 values (mark 20%); the changes are 46% off; 2 of 2 go the right way. This missed our marks. A remanent value counts only the part of a film that is polar and switches."], "members": [{"member": "n = 0 (Hf32O64)", "r²SCAN+rVV10": 53.9, "r²SCAN": 52.2, "PBEsol": 54.4, "LDA": 56.9}, {"member": "n = 1 (Hf30ScTaO64)", "r²SCAN+rVV10": 54.1, "r²SCAN": 52.1, "PBEsol": 54.5, "LDA": 57.0}, {"member": "n = 2 (Hf28Sc2Ta2O64)", "r²SCAN+rVV10": 54.5, "r²SCAN": 52.4, "PBEsol": 54.8, "LDA": 57.3}, {"member": "n = 4 (Hf24Sc4Ta4O64)", "r²SCAN+rVV10": 54.8, "r²SCAN": 52.5, "PBEsol": 55.1, "LDA": 57.8}], "agreement": {"margin": 0.3, "all methods": {"on_each_member's_sign": {"agree": 4, "disagree": 0}, "on_each_pair's_order": {"agree": 1, "disagree": 0, "too_close_to_tell": 5}}, "r²SCAN against r²SCAN+rVV10": {"on_each_member's_sign": {"agree": 4, "disagree": 0}, "on_each_pair's_order": {"agree": 1, "disagree": 0, "too_close_to_tell": 5}, "mean_difference": -2.02, "mean_absolute_difference_as_percent_of_the_mean_size": 3.7, "mean_absolute_difference_in_changes_between_members_as_percent_of_their_mean_size": 61.3}, "PBEsol against r²SCAN+rVV10": {"on_each_member's_sign": {"agree": 4, "disagree": 0}, "on_each_pair's_order": {"agree": 3, "disagree": 0, "too_close_to_tell": 3}, "mean_difference": 0.375, "mean_absolute_difference_as_percent_of_the_mean_size": 0.7, "mean_absolute_difference_in_changes_between_members_as_percent_of_their_mean_size": 22.6}, "LDA against r²SCAN+rVV10": {"on_each_member's_sign": {"agree": 4, "disagree": 0}, "on_each_pair's_order": {"agree": 3, "disagree": 0, "too_close_to_tell": 3}, "mean_difference": 2.92, "mean_absolute_difference_as_percent_of_the_mean_size": 5.4, "mean_absolute_difference_in_changes_between_members_as_percent_of_their_mean_size": 22.6}}}, {"quantity": "the polarisation that reverses across the cation planes, in μC/cm²", "methods_and_checks": ["DFT, from structures that the learned potential PET-MAD proposed. Each semilocal functional has its own relaxations, and any other method is a single point on those of r²SCAN+rVV10. The nearest checks against measurements follow, for r²SCAN+rVV10. The polarisation by the tetragonal route, against spontaneous ones inferred from Y-doped HfO2 films: 12% off on 3 values (mark 20%). This met our marks. That polarisation, against √3 times the remanent one of (111) HfO2 films with Ce, Y or Zr: 2.1 times as large on 5 values (mark 20%); the changes are 46% off; 2 of 2 go the right way. This missed our marks. A remanent value counts only the part of a film that is polar and switches."], "members": [{"member": "n = 0 (Hf32O64)", "r²SCAN+rVV10": 68.2, "r²SCAN": 69.3, "PBEsol": 67.7, "LDA": 67.4}, {"member": "n = 1 (Hf30ScTaO64)", "r²SCAN+rVV10": 68.2, "r²SCAN": 69.5, "PBEsol": 67.9, "LDA": 67.5}, {"member": "n = 2 (Hf28Sc2Ta2O64)", "r²SCAN+rVV10": 68.1, "r²SCAN": 69.6, "PBEsol": 67.9, "LDA": 67.5}, {"member": "n = 4 (Hf24Sc4Ta4O64)", "r²SCAN+rVV10": 68.3, "r²SCAN": 69.9, "PBEsol": 68.1, "LDA": 67.6}], "agreement": {"margin": 0.3, "all methods": {"on_each_member's_sign": {"agree": 4, "disagree": 0}, "on_each_pair's_order": {"agree": 0, "disagree": 0, "too_close_to_tell": 6}}, "r²SCAN against r²SCAN+rVV10": {"on_each_member's_sign": {"agree": 4, "disagree": 0}, "on_each_pair's_order": {"agree": 0, "disagree": 0, "too_close_to_tell": 6}, "mean_difference": 1.38, "mean_absolute_difference_as_percent_of_the_mean_size": 2.0, "mean_absolute_difference_in_changes_between_members_as_percent_of_their_mean_size": null}, "PBEsol against r²SCAN+rVV10": {"on_each_member's_sign": {"agree": 4, "disagree": 0}, "on_each_pair's_order": {"agree": 0, "disagree": 0, "too_close_to_tell": 6}, "mean_difference": -0.3, "mean_absolute_difference_as_percent_of_the_mean_size": 0.4, "mean_absolute_difference_in_changes_between_members_as_percent_of_their_mean_size": null}, "LDA against r²SCAN+rVV10": {"on_each_member's_sign": {"agree": 4, "disagree": 0}, "on_each_pair's_order": {"agree": 0, "disagree": 0, "too_close_to_tell": 6}, "mean_difference": -0.7, "mean_absolute_difference_as_percent_of_the_mean_size": 1.0, "mean_absolute_difference_in_changes_between_members_as_percent_of_their_mean_size": null}}}]}